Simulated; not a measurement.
{"formula": "Mg4FeO5", "space_group": "P-1", "property": "effective masses", "method": {"name": "r²SCAN+U without spin–orbit coupling or phonons, as the bare bands' conductivity masses, averaged over each edge's carriers at 300 K", "program": "The DFT code and BoltzTraP2 26.3.1"}, "notes": ["A carrier's mass is the harmonic mean over directions.", "The distance to the next band is the least at one k-point, among the states within 0.1 eV of the edge.", "The moments are held in their order, which a real crystal may have lost at 300 K. Another order, even of nearly the same energy, can halve or double a heavy mass.", "Values are capped at 50 mₑ. A heavier mass is only rough, and the interpolation's noise can make it far too light.", "These masses can depend strongly on the U, and with the same U two codes differed by a quarter in one of our tests. Real carriers in such a crystal may hop as small polarons, which are left out.", "The remaining notes are on the crystal's structure and ground state.", "The crystal's structure is within 0.1 Å of space group C2/m.", "In our tests on oxides, the gap in r²SCAN with a U missed measured ones by 0.5 eV on average, and was about as often too wide as too narrow.", "r²SCAN+U can choose the wrong magnetic order, or give one to a crystal that really has none.", "With a U, an order of the d orbitals can distort a crystal far more than it really does."], "caution": "Some of these results are doubtful; see the notes after them.", "values": {"electron_mass_mₑ": 9.8, "electron_masses_by_direction_mₑ": {"along a": 3.4, "along b": "over 50", "normal to the ab plane": "over 50"}, "electron_density_of_states_mass_mₑ": 7.7, "effective_density_of_conduction_states_at_300_K_per_cm3": 5.3e+20, "distance_to_the_next_conduction_band_of_its_spin_eV": 0.1, "hole_mass_mₑ": 5.3, "hole_masses_by_direction_mₑ": {"along a": 1.8, "along b": "over 50", "normal to the ab plane": "over 50"}, "hole_density_of_states_mass_mₑ": 8.5, "effective_density_of_valence_states_at_300_K_per_cm3": 6.2e+20, "distance_to_the_next_valence_band_of_its_spin_eV": 0.03}, "structure": {"cell": {"a": 3, "b": 5.154, "c": 12.431, "alpha": 95.15, "beta": 96.93, "gamma": 90.11}, "sites": [["Mg", "2i", 0.0495, 0.3542, 0.0986], ["Mg", "2i", 0.1489, 0.0621, 0.2961], ["Mg", "2i", 0.3513, 0.4374, 0.7043], ["Mg", "2i", 0.4505, 0.1456, 0.9014], ["Fe", "2i", 0.2488, 0.7478, 0.5001], ["O", "1a", 0, 0, 0], ["O", "1e", 0.5, 0.5, 0], ["O", "2i", 0.099, 0.7088, 0.1972], ["O", "2i", 0.1967, 0.4193, 0.3918], ["O", "2i", 0.3036, 0.0806, 0.6074], ["O", "2i", 0.4009, 0.7913, 0.8028]], "relaxed_in": "r²SCAN+U (U = 2.5 eV on Fe)", "starting_structure": "a calculated one from the Materials Project"}, "ground_state": {"method": "r²SCAN+U", "program": "dft", "energy_above_hull_meV_per_atom": 9, "magnetic_order": "antiferromagnetic"}, "notes_on_the_results": {"notes": ["Electrons: 3.36 mₑ along a, 130 along b and 9200 normal to the ab plane, with a harmonic mean of 9.83. Their density-of-states mass, with all bands and valleys, is 7.69 mₑ. At the edge's own wavevector, the next band of its spin lies 0.15 eV higher. Among the states within 0.1 eV of the edge, that vertical distance falls to about 0.10 eV.", "Holes: 1.76 mₑ along a, 8000 along b and 76000 normal to the ab plane, with a harmonic mean of 5.27. Their density-of-states mass, with all bands and valleys, is 8.48 mₑ. At the edge's own wavevector, the next band of its spin lies 0.03 eV lower. Among the states within 0.1 eV of the edge, that vertical distance is no smaller.", "The magnetic cell is twice as large as the crystal's primitive cell. That folds the bands, so the next band can be the same one, brought from another wavevector.", "The remaining notes are on the crystal's structure and ground state.", "The crystal's relaxation began in space group C2/m with 10 atoms in the primitive cell, and didn't keep that symmetry.", "The lowest calculated mixture of competing phases rests on the fitted energy of Fe, with which that metal's compounds are usually off by 0.1 eV for each of its atoms, and seldom by over 0.3. Alloys and other metal-rich compounds of Fe are left out in r²SCAN+U, and one of them might lower the mixture."], "on_the_method": {"known_error": "We have no test on magnets or on bands as narrow as its electrons' and holes', whose masses depend strongly on the functional and the U, and whose real carriers often hop as small polarons."}}, "run_times": {"this_property": ["r²SCAN+U single point with band energies, 4 runs (40 atoms, 130 k-points, spin-polarised): from 68 s (bands at 74 k-points) to 3.7 min (bands at 320 k-points) on 16 vCPUs (AMD EPYC), summing to 9.2 min.", "BoltzTraP2, band interpolation and Boltzmann transport (40 atoms, 8 bands, 253 irreducible k-points): 3 s on 4 vCPUs (AMD EPYC).", "Together these used 2.5 vCPU-hours."]}}